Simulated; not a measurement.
{"formula": "YHfN2", "space_group": "R-3m", "property": "electric field gradients and quadrupole couplings", "method": {"name": "r²SCAN", "program": "dft", "known_error": "In our tests on 74 crystals, 83 quadrupole couplings of various elements lay typically 10% from the measured ones, and within 25% four times in five, though small ones can be far off."}, "notes": ["The gradients are for atoms at rest. Vzz is the tensor's principal value of largest size. A coupling is the size of eQVzz/h, for the isotope's tabulated quadrupole moment Q (Stone, IAEA, INDC(NDS)-0833, 2021).", "Spin–orbit coupling is left out, which can move the gradients at and beside Hf. In our tests it moved some heavy elements' by next to nothing, and Bi's in Bi₂Se₃ by over half."], "caution": "Some of these results are doubtful; see the notes after them.", "structure": {"cell": {"a": 3.297, "c": 16.414}, "sites": [["Y", "3a", 0, 0, 0], ["Hf", "3b", 0, 0, 0.5], ["N", "6c", 0, 0, 0.2418]], "relaxed_in": "r²SCAN", "starting_structure": "a calculated one from the Alexandria database"}, "values": {"sites": {"Y": {"Vzz_1e21_V_per_m2": -3.41, "asymmetry": 0.0}, "Hf": {"Vzz_1e21_V_per_m2": 3.5, "asymmetry": 0.0, "isotope": "177Hf", "quadrupole_coupling_size_MHz": 285, "highest_NQR_line_MHz": 61.1}, "N": {"Vzz_1e21_V_per_m2": -0.16, "asymmetry": 0.0, "Vzz_axis": "along c", "isotope": "14N", "quadrupole_coupling_size_MHz": 0.081, "highest_NQR_line_MHz": 0.061}}}, "ground_state": {"method": "r²SCAN", "program": "dft", "energy_above_hull_meV_per_atom": 0, "magnetic_order": "none"}, "notes_on_the_results": {"notes": ["By Löwdin's projections, N's p orbital along the axis of Vzz holds 1.42 electrons, and the two across it 1.42 each on average. These counts move charge from anions to cations, so they compare only between sites with like neighbours, and to about 0.03 electron. In our tests an imbalance of under 0.2 electron followed the gradient poorly.", "At Y and Hf, a coarser mesh of k-points may change the gradient by up to a quarter, or by 0.04 × 10²¹ V/m² where it is small."]}, "run_times": {"this_property": ["r²SCAN single point with electric field gradients (4 atoms, 19,652 k-points): 14 s on 16 vCPUs (AMD EPYC).", "r²SCAN single point with electric field gradients (4 atoms, 8,000 k-points): 17 s on 4 vCPUs (AMD EPYC).", "r²SCAN single point (4 atoms, 4,000 k-points): 14 s on 4 vCPUs (AMD EPYC).", "Together these used 5.8 vCPU-minutes."]}}